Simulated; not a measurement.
{"formula": "Ba2MnNbO6", "space_group": "I4/mmm", "property": "magnetic ground state among collinear orders", "method": {"name": "r²SCAN+U (U = 1.7 eV on Mn)", "program": "dft", "known_error": "On oxides and halides with a U in our tests, it told rightly whether a magnet has a net moment or is an antiferromagnet in 158 of 184, missed measured ordered moments by 0.3 μB on average, and gave an order to 10 of 11 that really have none. Its competing phases and elements may have used one too. Put on one zero, their energies agreed within 0.13 meV per atom in nine of ten, but about one magnetic run in fifty ended in another state."}, "notes": ["The moments are spins alone, and a site's is that within a sphere whose radius is about 0.4 of its atom's shortest bond.", "A label such as O1 counts that element's sites, in the structure's order.", "In our tests on oxides, the gap in r²SCAN with a U missed measured ones by 0.5 eV on average, and was about as often too wide as too narrow."], "caution": "Some of these results are doubtful; see the notes after them.", "structure": {"cell": {"a": 5.6, "c": 8.588}, "sites": [["Ba", "4d", 0, 0.5, 0.25], ["Mn", "2a", 0, 0, 0], ["Nb", "2b", 0, 0, 0.5], ["O", "4e", 0, 0, 0.2709], ["O", "8h", 0.2458, 0.2458, 0]], "relaxed_in": "r²SCAN+U (U = 1.7 eV on Mn)", "starting_structure": "a calculated one from the Materials Project"}, "values": {"magnetic_order": "antiferromagnetic", "kind_of_order_is_decided_in_this_method": true, "net_moment_μB_per_formula_unit": 0.0, "site_moments_μB": {"Mn": [3.34, -3.34], "O1": [0.05, -0.05]}, "list_of_orders": [{"order": "the ground state's order (spins opposed in all of the Mn–Mn pairs at 5.60 Å and half at 5.84 Å)", "energy_meV_per_magnetic_atom": -9.2}, {"order": "spins opposed in half of the Mn–Mn pairs at 5.60 Å and half at 5.84 Å", "energy_meV_per_magnetic_atom": -7.1}, {"order": "spins opposed in none of the Mn–Mn pairs at 5.60 Å and all at 5.84 Å", "energy_meV_per_magnetic_atom": -3.1}, {"order": "parallel spins", "energy_meV_per_magnetic_atom": 0}]}, "ground_state": {"method": "r²SCAN+U", "program": "dft", "energy_above_hull_meV_per_atom": 1}, "notes_on_the_results": {"notes": ["By their coarse meshes of k-points, the list's energies can be several meV off.", "Spins are opposed in all of the Mn–Mn pairs at 5.60 Å and in half at 5.84 Å. The spins form alternating (110) layers, 4.0 Å apart.", "This is the lowest state found from four collinear starts. The list's distances and energies, per Mn, are from rougher runs with fewer k-points, on the structure relaxed from parallel spins. With the full k-points, and relaxed only where that promised a gain, this state lies 9.2 meV per Mn below parallel spins. Relaxing this order promised next to no gain, so its structure is the one to which the parallel start relaxed.", "The electrons with a U may settle in several states, and this is the lowest that a search found in this cell."]}}